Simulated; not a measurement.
{"material": "TiN(001) on BaO-ended BaTiO₃(001) (cubic perovskite structure)", "family": "metal films on oxides and halides", "design": {"metal": "TiN(001)", "substrate": "BaTiO3(001):BaO"}, "interface": "TiN(001) on BaO-ended BaTiO₃(001) (cubic perovskite structure)", "metal_structure": "rock salt", "model": "A clean film on a clean face, at 0 K. It is strained to a common cell with at least six of its atoms to a layer, and never to a smaller one or a multiple of that, even where the two lattices match, so it usually meets the face at many different sites. The work of adhesion is the work to part them, or twice the metal's surface energy if that is less. The contact angle follows from it by the Young–Dupré equation.", "method": "r²SCAN+rVV10 with PAW at 450 eV, in the DFT code. The learned potential PET-MAD searched for the face's reconstruction and the film's placing, and DFT relaxed the lowest that it found, with the ceramic's lower half held and the film's outer layers rigid. There is no dipole correction. Each material's crystal and surface energy, and an insulator's band edges, were calculated once beforehand, and aren't among this design's timed runs.", "check_against_measurements": {"summary": "The work of adhesion was compared with published wetting, mostly read at second hand (Harding 1970, Ogino 1973, Li 1992, Gladkikh 2015, and others). Nearly all is of liquid drops, whose works were divided by 0.78, the median ratio of the liquids' measured tensions to the calculated surface energies. On 46 pairs, changes were 0.73 J/m² off, against 0.84 for predicting none, but changes of substrate alone were no better than predicting none, and Fe, Co and Ni on silica came out about 1 J/m² too low. So the least change is supported only for a change of metal. A single contact angle, fitted to all pairs, does better, at 0.60. Pairs that reacted in the laboratory were left out, though some are allowed here, such as Ti on MgO. The angle was not scored, and the height and the barrier are unchecked. Three pairs that were found later, on Y₂O₃ and BaTiO₃, were missed by 0.4 to 0.6 J/m², and leave those figures nearly as they are. Only 16 of the listed crystals were compared, so the rest are unchecked, as are films of Sb, Bi and compounds.", "properties": {"work of adhesion": {"bar": "missed, with an error in a change of 0.73 J/m² where at most 0.45 was allowed, and 73% of signs right where 80% were needed", "least_change_taken_as_resolved": "0.8 J/m²"}}, "failed": {"a work of adhesion's change between two substrates": "an error in a change of 0.68 J/m², against a bar of 0.45 and 0.60 for predicting no change"}}, "warnings": ["A barrier below about 1 eV may be no barrier at all, since r²SCAN's Fermi level stops near its own conduction edge, which lies up to 0.8 eV below HSE06's.", "There is no Hubbard U, and no spin unless the metal is a magnet, so electrons that pass to the oxide's cations are poorly described.", "The film is perfectly ordered, and none of its elements is let gather at a face. Its contact angle is only formal."], "caution": "Some of these results are doubtful; see the notes after them.", "work_of_adhesion_J_per_m2": 0.73, "work_to_part_J_per_m2": 0.73, "work_to_part_before_sides_relax_J_per_m2": 1.37, "work_to_part_by_PET_MAD_J_per_m2": 0.47, "contact_angle_degrees": 126, "metal_surface_energy_J_per_m2": 1.78, "ceramic_surface_energy_mean_of_both_faces_J_per_m2": 1.28, "first_layer_above_highest_ceramic_atom_angstrom": 2.3, "first_layer_to_nearest_ceramic_atom": {"N–Ba": {"least_angstrom": 3.05, "mean_angstrom": 3.46}, "N–O": {"least_angstrom": 3.05, "mean_angstrom": 3.31}, "N–Ti": {"least_angstrom": 5.12, "mean_angstrom": 5.33}, "Ti–Ba": {"least_angstrom": 3.45, "mean_angstrom": 3.69}, "Ti–O": {"least_angstrom": 1.79, "mean_angstrom": 3.51}, "Ti–Ti": {"least_angstrom": 4.85, "mean_angstrom": 5.39}}, "in_the_top_angstrom_of_a_cell_of_the_bare_face": "1 O and 1 Ba", "area_angstrom2": 79.3, "film_principal_strains": [-0.0065, -0.0065], "angle_as_laid_between_film_shortest_in_plane_bond_and_face_shortest_repeat_degrees": 18.4, "k_mesh": [3, 3, 1], "electron_barrier_with_HSE06_edges_eV": 0.25, "ceramic_HSE06_gap_on_its_mesh_eV": 3.25, "barrier_range_over_the_middle_atoms_eV": 1.32, "barrier_definition": "The bulk's HSE06 conduction edge, lined up on the electrostatic potential at the slab's middle atoms, less the slab's r²SCAN+rVV10 Fermi level. The range is the span of those atoms' line-ups. That span is between single sites of a thin, relaxed slab, and isn't the mean's error. In 173 test designs the innermost atoms alone moved the mean by at most about 0.25 eV.", "bulk_HSE06_and_r2SCAN_edges_seconds_on_16_CPUs": 14, "structure_relaxed_by_PET_MAD": {"cell_angstrom": [[3.982, 7.965, 0.0], [-7.965, 3.982, 0.0], [0.0, 0.0, 30.603]], "elements": ["Ba", "Ba", "Ba", "Ba", "Ba", "O", "O", "O", "O", "O", "Ti", "Ti", "Ti", "Ti", "Ti", "O", "O", "O", "O", "O", "O", "O", "O", "O", "O", "Ba", "Ba", "Ba", "Ba", "Ba", "O", "O", "O", "O", "O", "Ti", "Ti", "Ti", "Ti", "Ti", "O", "O", "O", "O", "O", "O", "O", "O", "O", "O", "Ba", "Ba", "Ba", "Ba", "Ba", "O", "O", "O", "O", "O", "Ti", "Ti", "Ti", "Ti", "Ti", "O", "O", "O", "O", "O", "O", "O", "O", "O", "O", "Ti", "Ti", "Ti", "Ti", "Ti", "Ti", "Ti", "Ti", "Ti", "N", "N", "N", "N", "N", "N", "N", "N", "N", "Ti", "Ti", "Ti", "Ti", "Ti", "Ti", "Ti", "Ti", "Ti", "N", "N", "N", "N", "N", "N", "N", "N", "N", "Ti", "Ti", "Ti", "Ti", "Ti", "Ti", "Ti", "Ti", "Ti", "N", "N", "N", "N", "N", "N", "N", "N", "N", "Ti", "Ti", "Ti", "Ti", "Ti", "Ti", "Ti", "Ti", "Ti", "N", "N", "N", "N", "N", "N", "N", "N", "N"], "positions_angstrom": [[-3.991, 3.994, 15.522], [-3.973, 7.968, 15.52], [-3.984, 11.943, 15.519], [-0.016, 3.963, 15.527], [0.012, 7.95, 15.527], [-1.956, 1.988, 15.458], [-1.952, 5.946, 16.464], [-2.01, 9.963, 15.461], [-5.965, 5.947, 15.457], [2.008, 6.001, 15.461], [-2.018, 1.956, 13.618], [-1.995, 5.967, 13.336], [-2.003, 9.969, 13.623], [-6.014, 5.966, 13.617], [1.997, 5.951, 13.622], [-3.968, 1.993, 13.573], [-3.889, 5.978, 13.67], [-3.983, 9.944, 13.553], [0.032, 2.0, 13.551], [-0.055, 5.978, 13.666], [-1.976, 4.061, 13.668], [-1.976, 7.897, 13.671], [-5.956, 3.97, 13.551], [1.998, 3.99, 13.572], [1.989, 7.985, 13.554], [-4.024, 3.945, 11.491], [-4.018, 8.002, 11.491], [-0.002, -0.004, 11.497], [0.034, 3.938, 11.49], [0.039, 7.998, 11.491], [-1.99, 2.021, 11.498], [-1.989, 5.974, 11.535], [-1.986, 9.926, 11.497], [-5.94, 5.976, 11.497], [1.966, 5.973, 11.499], [-1.991, 1.991, 9.522], [-1.991, 5.974, 9.522], [-1.991, 9.956, 9.522], [-5.974, 5.974, 9.522], [1.991, 5.974, 9.522], [-3.982, 1.991, 9.522], [-3.982, 5.974, 9.522], [-3.982, 9.956, 9.522], [-0.0, 1.991, 9.522], [-0.0, 5.974, 9.522], [-1.991, 3.982, 9.522], [-1.991, 7.965, 9.522], [-5.974, 3.982, 9.522], [1.991, 3.982, 9.522], [1.991, 7.965, 9.522], [-3.973, 3.991, 7.445], [-3.973, 7.974, 7.445], [-7.955, 3.991, 7.445], [0.009, 3.991, 7.445], [0.009, 7.974, 7.445], [-2.004, 1.978, 7.501], [-2.004, 5.961, 7.501], [-2.004, 9.943, 7.501], [-5.986, 5.961, 7.501], [1.979, 5.961, 7.501], [-1.915, 2.065, 5.63], [-1.915, 6.048, 5.63], [-1.915, 10.03, 5.63], [-5.898, 6.048, 5.63], [2.067, 6.048, 5.63], [-0.102, 9.892, 5.5], [-4.084, 5.91, 5.5], [-4.084, 9.892, 5.5], [-0.102, 1.928, 5.5], [-0.102, 5.91, 5.5], [-2.054, 3.88, 5.5], [-2.054, 7.863, 5.5], [-6.037, 3.88, 5.5], [1.928, 3.88, 5.5], [1.928, 7.863, 5.5], [-5.924, 17.881, 18.257], [-3.246, 16.553, 18.899], [-8.588, 19.196, 18.901], [-7.237, 15.202, 18.897], [-4.602, 13.888, 18.876], [-9.904, 16.561, 18.876], [-4.594, 20.544, 18.903], [-1.932, 19.186, 18.873], [-7.228, 21.861, 18.872], [-3.92, 18.546, 18.646], [-1.262, 17.201, 18.67], [-6.587, 19.875, 18.647], [-5.247, 15.878, 18.643], [-2.607, 14.567, 18.674], [-7.917, 17.206, 18.642], [-6.59, 13.22, 18.672], [-3.925, 11.902, 18.61], [-9.224, 14.565, 18.672], [-6.573, 19.834, 20.864], [-3.959, 18.529, 20.864], [-1.263, 17.214, 20.88], [-7.874, 17.219, 20.863], [-5.263, 15.916, 20.863], [-2.607, 14.553, 20.883], [-9.239, 14.563, 20.881], [-6.577, 13.22, 20.881], [-3.927, 11.9, 20.861], [-5.916, 17.874, 20.827], [-3.262, 16.548, 20.868], [-8.57, 19.197, 20.869], [-7.24, 15.219, 20.867], [-4.592, 13.895, 20.858], [-9.894, 16.55, 20.858], [-4.591, 20.527, 20.87], [-1.937, 19.196, 20.857], [-7.239, 21.852, 20.856], [-5.914, 17.874, 22.99], [-3.259, 16.547, 22.99], [-8.569, 19.202, 22.99], [-7.242, 15.219, 22.99], [-4.587, 13.892, 22.99], [-9.897, 16.547, 22.99], [-4.587, 20.529, 22.99], [-1.932, 19.202, 22.99], [-7.242, 21.857, 22.99], [-3.923, 18.538, 22.99], [-1.268, 17.21, 22.99], [-6.578, 19.865, 22.99], [-5.25, 15.883, 22.99], [-2.596, 14.556, 22.99], [-7.905, 17.21, 22.99], [-6.578, 13.228, 22.99], [-3.923, 11.901, 22.99], [-9.233, 14.556, 22.99], [-6.578, 19.865, 25.103], [-3.923, 18.538, 25.103], [-1.268, 17.21, 25.103], [-7.905, 17.21, 25.103], [-5.25, 15.883, 25.103], [-2.596, 14.556, 25.103], [-9.233, 14.556, 25.103], [-6.578, 13.228, 25.103], [-3.923, 11.9, 25.103], [-5.914, 17.874, 25.103], [-3.259, 16.547, 25.103], [-8.569, 19.202, 25.103], [-7.242, 15.219, 25.103], [-4.587, 13.892, 25.103], [-9.897, 16.547, 25.103], [-4.587, 20.529, 25.103], [-1.932, 19.202, 25.103], [-7.242, 21.857, 25.103]]}, "structure_relaxed_by_DFT": {"cell_angstrom": [[3.982, 7.965, 0.0], [-7.965, 3.982, 0.0], [0.0, 0.0, 30.603]], "elements": ["Ba", "Ba", "Ba", "Ba", "Ba", "O", "O", "O", "O", "O", "Ti", "Ti", "Ti", "Ti", "Ti", "O", "O", "O", "O", "O", "O", "O", "O", "O", "O", "Ba", "Ba", "Ba", "Ba", "Ba", "O", "O", "O", "O", "O", "Ti", "Ti", "Ti", "Ti", "Ti", "O", "O", "O", "O", "O", "O", "O", "O", "O", "O", "Ba", "Ba", "Ba", "Ba", "Ba", "O", "O", "O", "O", "O", "Ti", "Ti", "Ti", "Ti", "Ti", "O", "O", "O", "O", "O", "O", "O", "O", "O", "O", "Ti", "Ti", "Ti", "Ti", "Ti", "Ti", "Ti", "Ti", "Ti", "N", "N", "N", "N", "N", "N", "N", "N", "N", "Ti", "Ti", "Ti", "Ti", "Ti", "Ti", "Ti", "Ti", "Ti", "N", "N", "N", "N", "N", "N", "N", "N", "N", "Ti", "Ti", "Ti", "Ti", "Ti", "Ti", "Ti", "Ti", "Ti", "N", "N", "N", "N", "N", "N", "N", "N", "N", "Ti", "Ti", "Ti", "Ti", "Ti", "Ti", "Ti", "Ti", "Ti", "N", "N", "N", "N", "N", "N", "N", "N", "N"], "positions_angstrom": [[-3.998, 3.995, 15.505], [-3.969, 7.981, 15.503], [-3.98, 11.945, 15.499], [-0.016, 3.961, 15.506], [0.018, 7.949, 15.504], [-1.962, 1.986, 15.439], [-1.959, 5.947, 16.385], [-2.018, 9.954, 15.441], [-5.97, 5.94, 15.438], [1.999, 5.999, 15.44], [-2.003, 1.973, 13.598], [-1.994, 5.973, 13.333], [-1.993, 9.98, 13.598], [-5.998, 5.983, 13.597], [2.001, 5.971, 13.598], [-3.976, 1.989, 13.544], [-3.91, 5.969, 13.634], [-3.988, 9.943, 13.524], [0.018, 1.995, 13.523], [-0.059, 5.968, 13.632], [-1.987, 4.044, 13.632], [-1.986, 7.89, 13.636], [-5.964, 3.962, 13.523], [1.995, 3.978, 13.544], [1.986, 7.972, 13.524], [-4.021, 3.948, 11.488], [-4.017, 8.003, 11.488], [-0.001, -0.0, 11.492], [0.033, 3.943, 11.488], [0.038, 7.999, 11.488], [-1.991, 2.02, 11.477], [-1.99, 5.973, 11.523], [-1.988, 9.923, 11.478], [-5.942, 5.973, 11.478], [1.962, 5.971, 11.478], [-1.991, 1.991, 9.522], [-1.991, 5.974, 9.522], [-1.991, 9.956, 9.522], [-5.974, 5.974, 9.522], [1.991, 5.974, 9.522], [-3.982, 1.991, 9.522], [-3.982, 5.974, 9.522], [-3.982, 9.956, 9.522], [0.0, 1.991, 9.522], [0.0, 5.974, 9.522], [-1.991, 3.982, 9.522], [-1.991, 7.965, 9.522], [-5.974, 3.982, 9.522], [1.991, 3.982, 9.522], [1.991, 7.965, 9.522], [-3.973, 3.991, 7.445], [-3.973, 7.974, 7.445], [-7.955, 3.991, 7.445], [0.009, 3.991, 7.445], [0.009, 7.974, 7.445], [-2.004, 1.978, 7.501], [-2.004, 5.961, 7.501], [-2.004, 9.943, 7.501], [-5.986, 5.961, 7.501], [1.979, 5.961, 7.501], [-1.915, 2.065, 5.63], [-1.915, 6.048, 5.63], [-1.915, 10.03, 5.63], [-5.898, 6.048, 5.63], [2.067, 6.048, 5.63], [-0.102, 9.892, 5.5], [-4.084, 5.91, 5.5], [-4.084, 9.892, 5.5], [-0.102, 1.928, 5.5], [-0.102, 5.91, 5.5], [-2.054, 3.88, 5.5], [-2.054, 7.863, 5.5], [-6.037, 3.88, 5.5], [1.928, 3.88, 5.5], [1.928, 7.863, 5.5], [-5.929, 17.885, 18.179], [-3.26, 16.568, 18.827], [-8.588, 19.192, 18.829], [-7.233, 15.215, 18.825], [-4.608, 13.882, 18.802], [-9.923, 16.567, 18.802], [-4.608, 20.543, 18.83], [-1.924, 19.192, 18.797], [-7.233, 21.881, 18.797], [-3.937, 18.55, 18.612], [-1.268, 17.199, 18.636], [-6.592, 19.868, 18.613], [-5.252, 15.894, 18.608], [-2.612, 14.577, 18.645], [-7.911, 17.21, 18.61], [-6.602, 13.225, 18.641], [-3.931, 11.907, 18.548], [-9.224, 14.569, 18.64], [-6.575, 19.825, 20.798], [-3.977, 18.532, 20.798], [-1.264, 17.227, 20.812], [-7.866, 17.226, 20.798], [-5.27, 15.935, 20.797], [-2.615, 14.551, 20.815], [-9.251, 14.572, 20.814], [-6.574, 13.221, 20.814], [-3.931, 11.905, 20.77], [-5.922, 17.88, 20.788], [-3.262, 16.554, 20.806], [-8.582, 19.206, 20.807], [-7.248, 15.219, 20.805], [-4.601, 13.911, 20.796], [-9.891, 16.559, 20.796], [-4.596, 20.539, 20.807], [-1.953, 19.2, 20.794], [-7.242, 21.849, 20.794], [-5.921, 17.879, 22.924], [-3.266, 16.552, 22.924], [-8.576, 19.207, 22.924], [-7.248, 15.224, 22.924], [-4.593, 13.897, 22.924], [-9.903, 16.552, 22.924], [-4.593, 20.534, 22.924], [-1.938, 19.207, 22.924], [-7.248, 21.862, 22.924], [-3.93, 18.543, 22.924], [-1.275, 17.216, 22.924], [-6.584, 19.87, 22.924], [-5.257, 15.888, 22.924], [-2.602, 14.561, 22.924], [-7.912, 17.216, 22.924], [-6.584, 13.233, 22.924], [-3.93, 11.906, 22.924], [-9.239, 14.561, 22.924], [-6.584, 19.87, 25.036], [-3.93, 18.543, 25.036], [-1.275, 17.216, 25.036], [-7.912, 17.216, 25.036], [-5.257, 15.888, 25.036], [-2.602, 14.561, 25.036], [-9.239, 14.561, 25.036], [-6.584, 13.233, 25.036], [-3.93, 11.906, 25.036], [-5.921, 17.879, 25.036], [-3.266, 16.552, 25.036], [-8.576, 19.207, 25.036], [-7.248, 15.224, 25.036], [-4.593, 13.897, 25.036], [-9.903, 16.552, 25.036], [-4.593, 20.534, 25.036], [-1.938, 19.207, 25.036], [-7.248, 21.862, 25.036]]}, "notes_on_the_results": {"warnings": ["This interface has reacted: the film has pulled 1 O out of place, breaking each one's shortest bond to the ceramic. So these works are not those of an intact interface.", "The ceramic's highest atom, from which the height is taken, is one O that stands 0.96 Å higher than the top of the bare face. It needn't have risen alone."]}, "run_times": ["search of a film's placings with PET-MAD (147 atoms): 201 s on 16 vCPUs (AMD EPYC).", "r²SCAN+rVV10 relaxation of a slab, 5 runs (72 to 147 atoms): 55 to 1,403 s each on 16 vCPUs (AMD EPYC, Intel Xeon).", "r²SCAN+rVV10 levels of a slab (147 atoms): 227 s on 16 vCPUs (Intel Xeon)."]}